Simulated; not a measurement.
{"material": "amorphous SiO₂/largely crystalline HfO₂ with an oxide layer of 50% Sc and 50% W", "family": "dipole layers between amorphous silica and largely crystalline hafnia", "design": {"dopant": "W", "codopant": "Sc", "share": 50}, "added_cations_1e14_per_cm2": {"Sc": 3.63, "W": 3.63}, "method": "Learned potentials made this structure. NEP89 quenched the two films, and PET-MAD relaxed them, and then, with every mass set to 25 u, melted the middle of the stack at 5000 K, held it at 3200 K for 4.5 ps, cooled it to 1400 K in 9 ps and then to 100 K, and relaxed it. r²SCAN at 500 eV (PAW, Γ point, dipole correction) then relaxed it for up to 12 steps, towards 0.12 eV/Å. Atoms tagged 0 stayed where the potentials put them, and those tagged 2 moved as one body. The undoped stacks' and crystalline oxides' values were calculated beforehand in the DFT code, with the same PAW files. A threshold shift is the vacuum step of a blank, which is the same stack with a layer of HfO₂, less this stack's.", "check_against_measurements": "This method missed its check: for six elements, differences between mean shifts were 0.32 V off, where 0.25 was allowed and predicting no change gives 0.44. That supports a large change's direction, and not its size. The other quantities are unchecked. Measured with Sc alone, in other stacks: −0.05 V for a whole film of its oxide, with fixed charge taken out (Adachi et al., ECS Transactions 11(4), 157, 2007). No measured shift was compared for W.", "limits": "There is no silicon channel, gate metal or fixed charge, and the layer was put at the interface by hand. The potentials have no explicit long-range electrostatics. PET-MAD's energies favour large dipoles more than r²SCAN's do, so it probably exaggerates differences between layers. The slab's free faces can set its gap. The melt's height is fixed by an assumed volume for each oxide, which the added thickness mostly repeats.", "note": "This is one small glass. Its step scatters from glass to glass by 0.6 to 1.2 V, depending on the layer, so only the mean of many is a prediction. A state's shares are as the DFT code divides it among the atoms, and another division would give other shares.", "zero_of_the_shifts": "The blank only adds HfO₂ to HfO₂, which should shift nothing, yet its vacuum step lies 0.26 ± 0.05 V from that of the stack with no layer, for an unknown cause. So the zero of these shifts is unsure by about that much, and those from the blank were mostly more negative than the measured ones. This layer's mean shift is negative from the blank and positive from the stack with no layer, so the calculation doesn't show which way it moves a threshold.", "threshold_shift_of_all_cells_V": {"mean": -0.121, "standard_error": 0.074, "cells": 128, "mean_from_the_stack_with_no_layer": 0.144}, "r2SCAN": {"vacuum_step_hafnia_less_silica_eV": -1.317, "slab_gap_eV": 3.047, "highest_filled_state_shares": {"Si": 0.0, "O": 0.95, "Hf": 0.05, "W": 0.0, "Sc": 0.0}, "lowest_empty_state_shares": {"Si": 0.01, "O": 0.39, "Hf": 0.05, "W": 0.53, "Sc": 0.03}, "threshold_shift_V": -0.31, "largest_force_left_eV_per_angstrom": 0.086, "dopants": {"Sc": {"effective_coordination_number": 4.36, "oxygen_bond_angstrom": 2.026, "share_of_its_oxygens_on_Si": 0.24, "share_of_its_oxygens_on_Hf": 0.41}, "W": {"effective_coordination_number": 5.01, "oxygen_bond_angstrom": 1.861, "share_of_its_oxygens_on_Si": 0.18, "share_of_its_oxygens_on_Hf": 0.55}}, "Si_O_Si_bridges": 44, "oxygens_on_one_Si": 8, "O_O_bonds": 0}, "structure_from_the_learned_potentials": {"cell_angstrom": [10.5, 10.5, 30.0], "elements": "Si Si O O Si O O Si O Si Si Si O O O O Si Si O O O O Si O O O O O Si O Si O O O O O Si O Si O Si O O O O O O O O O Si O Si Si Si Si O Si O O O O O Si Si O O O O O O Si O O O O O O Hf O O O O O Hf O O Hf O Hf O O Hf O O O Hf Hf O Hf Hf O O Hf O O O O Hf Hf O Hf Hf Hf O O O O Hf O O O O O O O Hf O Hf Hf O O Hf O O O O Hf Hf Hf O Hf O O O O O W O O O W O O Sc O O O O O Sc O Sc O O O O Sc W W", "tags": "10011110111001011101001010100101101010011100011111101000111000010011101011221221211222222111112112122221121222212121111222111111212221212121112211111111111111111111111111", "positions_angstrom": [[8.531, 5.235, 14.783], [10.06, 7.42, 6.46], [2.42, 7.739, 7.599], [3.822, 8.065, 9.886], [2.527, 0.922, 12.173], [0.685, 3.626, 9.534], [6.362, 5.36, 10.56], [6.4, 3.985, 7.007], [2.611, 8.222, 12.106], [3.752, 3.246, 13.581], [8.554, 2.164, 11.398], [7.18, 6.887, 6.154], [9.618, 8.591, 7.512], [4.88, 3.843, 12.579], [2.889, 2.609, 8.523], [0.949, 9.413, 10.272], [10.369, 4.321, 10.732], [7.553, 4.478, 9.853], [6.654, 5.325, 6.064], [0.686, 5.378, 11.679], [2.307, 5.9, 5.803], [6.117, 7.909, 5.423], [4.984, 4.88, 11.303], [0.992, 3.598, 6.997], [4.136, 4.142, 10.162], [8.722, 7.001, 5.594], [0.133, 7.894, 12.441], [6.251, 1.048, 8.57], [8.091, 9.01, 7.877], [6.947, 5.41, 14.517], [3.432, 8.661, 8.449], [2.298, 1.095, 10.59], [2.585, 2.357, 12.891], [0.709, 1.144, 8.444], [7.393, 3.153, 10.8], [4.889, 4.062, 7.576], [0.305, 6.326, 12.973], [2.571, 5.163, 8.277], [4.986, 8.916, 6.048], [4.233, 6.217, 11.792], [1.617, 0.176, 9.432], [1.33, 10.405, 12.645], [0.806, 8.001, 5.556], [0.138, 6.085, 7.221], [6.625, 2.439, 6.425], [6.215, 0.288, 11.119], [8.557, 1.088, 10.167], [9.386, 5.8, 13.522], [9.89, 3.046, 11.618], [9.041, 5.072, 10.13], [4.005, 7.763, 11.455], [2.778, 10.134, 8.441], [1.2, 8.969, 11.851], [1.266, 2.675, 8.332], [3.678, 4.028, 8.643], [6.469, 0.862, 6.946], [5.245, 8.574, 12.118], [5.452, 10.154, 12.392], [8.98, 3.796, 15.341], [7.447, 4.266, 8.206], [7.717, 10.283, 6.89], [4.834, 8.659, 7.655], [3.55, 8.438, 5.362], [7.138, 0.373, 9.794], [1.484, 5.181, 7.051], [7.299, 7.582, 7.64], [2.956, 4.303, 14.445], [7.662, 9.401, 9.37], [8.31, 1.402, 12.768], [5.354, 0.035, 6.021], [3.984, 0.302, 12.508], [2.321, 7.546, 5.984], [5.932, 2.611, 19.344], [10.039, 0.946, 15.3], [3.62, 4.311, 24.587], [6.066, 7.806, 24.635], [10.302, 1.016, 20.708], [6.386, 6.054, 22.823], [7.502, 0.806, 23.103], [7.774, 0.728, 20.9], [3.665, 6.05, 22.627], [5.593, 9.42, 19.027], [2.955, 9.15, 18.73], [8.919, 9.553, 22.626], [7.503, 4.305, 23.109], [8.873, 7.806, 24.584], [3.619, 0.806, 24.578], [2.254, 7.803, 23.105], [6.061, 0.801, 24.628], [1.435, 4.324, 19.194], [8.104, 9.188, 18.907], [10.453, 4.214, 20.729], [9.338, 9.634, 20.568], [7.993, 6.514, 18.966], [8.867, 0.808, 24.579], [2.554, 0.696, 20.92], [1.336, 1.004, 19.3], [10.167, 6.053, 24.212], [10.19, 7.703, 20.705], [2.254, 4.305, 23.109], [4.919, 9.551, 24.206], [6.384, 2.556, 22.82], [1.139, 9.554, 22.825], [6.636, 4.494, 19.232], [7.191, 1.36, 15.708], [6.065, 4.301, 24.638], [6.592, 4.232, 17.189], [8.913, 2.559, 22.626], [4.916, 6.052, 24.214], [2.251, 0.806, 23.107], [3.664, 2.562, 22.628], [9.314, 5.862, 20.478], [7.506, 7.803, 23.108], [4.138, 2.594, 20.551], [1.135, 6.053, 22.818], [1.739, 4.678, 16.93], [8.586, 4.0, 18.759], [7.56, 7.923, 20.958], [6.627, 0.732, 19.209], [8.871, 4.311, 24.584], [3.667, 9.551, 22.622], [1.134, 2.554, 22.817], [2.814, 2.586, 19.058], [2.499, 7.838, 20.977], [2.571, 4.339, 20.956], [8.304, 1.505, 18.45], [9.161, 2.631, 20.259], [5.04, 0.731, 20.643], [10.166, 9.553, 24.214], [3.922, 6.06, 20.557], [0.816, 7.801, 24.634], [0.81, 0.806, 24.636], [4.916, 2.554, 24.213], [5.082, 4.421, 20.691], [0.814, 4.302, 24.635], [7.792, 4.366, 20.994], [3.623, 7.804, 24.577], [3.917, 9.545, 20.506], [10.165, 2.554, 24.211], [8.689, 7.778, 17.264], [5.082, 7.822, 20.757], [1.273, 7.717, 19.279], [6.39, 9.552, 22.815], [8.913, 6.056, 22.626], [6.232, 10.444, 13.818], [1.352, 6.269, 14.23], [0.552, 9.631, 19.508], [6.524, 7.837, 19.397], [4.394, 9.875, 15.547], [0.273, 2.629, 18.79], [8.712, 6.272, 16.075], [0.176, 9.97, 16.12], [6.629, 7.761, 17.316], [0.116, 8.457, 17.411], [8.296, 0.394, 14.356], [2.669, 6.084, 19.046], [4.261, 5.807, 15.963], [2.355, 7.333, 16.517], [1.406, 9.309, 15.098], [0.176, 6.005, 18.907], [2.92, 9.203, 16.735], [5.248, 1.075, 17.301], [8.262, 3.028, 16.999], [4.547, 2.236, 14.684], [8.893, 9.237, 15.74], [5.505, 6.25, 19.01], [1.411, 0.287, 17.259], [6.196, 5.917, 16.235], [2.476, 5.691, 15.692], [5.393, 0.888, 15.561]]}, "structure_after_r2SCAN": {"cell_angstrom": [10.5, 10.5, 30.0], "elements": "Si Si O O Si O O Si O Si Si Si O O O O Si Si O O O O Si O O O O O Si O Si O O O O O Si O Si O Si O O O O O O O O O Si O Si Si Si Si O Si O O O O O Si Si O O O O O O Si O O O O O O Hf O O O O O Hf O O Hf O Hf O O Hf O O O Hf Hf O Hf Hf O O Hf O O O O Hf Hf O Hf Hf Hf O O O O Hf O O O O O O O Hf O Hf Hf O O Hf O O O O Hf Hf Hf O Hf O O O O O W O O O W O O Sc O O O O O Sc O Sc O O O O Sc W W", "tags": "10011110111001011101001010100101101010011100011111101000111000010011101011221221211222222111112112122221121222212121111222111111212221212121112211111111111111111111111111", "positions_angstrom": [[8.227, 5.468, 14.52], [10.06, 7.42, 6.46], [2.42, 7.739, 7.599], [3.796, 8.103, 9.901], [2.421, 1.03, 12.111], [0.676, 3.648, 9.518], [6.325, 5.421, 10.546], [6.4, 3.985, 7.007], [2.498, 8.266, 12.098], [3.525, 3.432, 13.49], [8.503, 2.227, 11.355], [7.18, 6.887, 6.154], [9.618, 8.591, 7.512], [4.764, 3.918, 12.564], [2.889, 2.609, 8.523], [0.911, 9.439, 10.205], [10.324, 4.365, 10.681], [7.508, 4.529, 9.839], [6.654, 5.325, 6.064], [0.595, 5.467, 11.612], [2.307, 5.9, 5.803], [6.117, 7.909, 5.423], [4.942, 4.953, 11.298], [0.992, 3.598, 6.997], [4.123, 4.188, 10.153], [8.722, 7.001, 5.594], [-0.027, 8.019, 12.293], [6.251, 1.048, 8.57], [8.091, 9.01, 7.877], [6.651, 5.639, 14.226], [3.432, 8.661, 8.449], [2.261, 1.142, 10.525], [2.413, 2.492, 12.771], [0.709, 1.144, 8.444], [7.338, 3.206, 10.771], [4.889, 4.062, 7.576], [0.074, 6.458, 12.818], [2.571, 5.163, 8.277], [4.986, 8.916, 6.048], [4.182, 6.284, 11.785], [1.609, 0.182, 9.4], [1.232, 10.497, 12.554], [0.806, 8.001, 5.556], [0.138, 6.085, 7.221], [6.625, 2.439, 6.425], [6.149, 0.295, 11.093], [8.516, 1.121, 10.154], [9.103, 5.98, 13.253], [9.842, 3.098, 11.572], [9.001, 5.115, 10.079], [3.916, 7.825, 11.478], [2.778, 10.134, 8.441], [1.112, 9.046, 11.791], [1.266, 2.675, 8.332], [3.678, 4.028, 8.643], [6.469, 0.862, 6.946], [5.112, 8.667, 12.176], [5.329, 10.255, 12.368], [8.681, 4.053, 15.118], [7.447, 4.266, 8.206], [7.717, 10.283, 6.89], [4.834, 8.659, 7.655], [3.55, 8.438, 5.362], [7.117, 0.371, 9.798], [1.484, 5.181, 7.051], [7.299, 7.582, 7.64], [2.695, 4.547, 14.234], [7.66, 9.405, 9.37], [8.206, 1.485, 12.711], [5.354, 0.035, 6.021], [3.881, 0.441, 12.464], [2.321, 7.546, 5.984], [5.617, 2.896, 19.106], [9.763, 1.236, 15.279], [3.318, 4.599, 24.363], [5.764, 8.093, 24.41], [10.004, 1.311, 20.51], [6.083, 6.342, 22.598], [7.2, 1.094, 22.878], [7.474, 1.016, 20.687], [3.362, 6.338, 22.402], [5.296, 9.684, 18.803], [2.672, 9.362, 18.534], [8.617, 9.841, 22.402], [7.201, 4.593, 22.884], [8.571, 8.094, 24.359], [3.317, 1.094, 24.354], [1.952, 8.091, 22.88], [5.759, 1.089, 24.403], [1.128, 4.594, 18.981], [7.82, 9.457, 18.691], [10.156, 4.499, 20.514], [9.045, 9.917, 20.352], [7.677, 6.771, 18.753], [8.565, 1.096, 24.355], [2.269, 0.987, 20.701], [1.032, 1.3, 19.11], [9.865, 6.341, 23.987], [9.887, 7.976, 20.474], [1.952, 4.593, 22.884], [4.617, 9.839, 23.982], [6.082, 2.844, 22.596], [0.837, 9.842, 22.6], [6.324, 4.78, 18.995], [6.885, 1.634, 15.634], [5.762, 4.588, 24.414], [6.326, 4.546, 16.962], [8.611, 2.847, 22.402], [4.614, 6.34, 23.99], [1.949, 1.093, 22.883], [3.362, 2.849, 22.404], [9.009, 6.129, 20.254], [7.203, 8.091, 22.884], [3.842, 2.88, 20.331], [0.833, 6.341, 22.593], [1.517, 4.865, 16.763], [8.293, 4.295, 18.551], [7.272, 8.19, 20.733], [6.322, 1.011, 18.998], [8.569, 4.599, 24.36], [3.365, 9.839, 22.398], [0.832, 2.842, 22.593], [2.514, 2.87, 18.849], [2.206, 8.121, 20.767], [2.278, 4.618, 20.738], [8.006, 1.793, 18.268], [8.848, 2.906, 20.044], [4.748, 1.01, 20.421], [9.864, 9.841, 23.989], [3.616, 6.344, 20.341], [0.514, 8.089, 24.41], [0.508, 1.093, 24.412], [4.614, 2.842, 23.989], [4.781, 4.709, 20.464], [0.512, 4.589, 24.41], [7.483, 4.649, 20.767], [3.321, 8.092, 24.352], [3.618, 9.82, 20.294], [9.863, 2.842, 23.987], [8.416, 7.985, 17.08], [4.792, 8.107, 20.562], [0.964, 7.991, 19.07], [6.088, 9.84, 22.59], [8.611, 6.344, 22.402], [6.052, 10.619, 13.799], [1.016, 6.445, 14.149], [0.268, 9.923, 19.328], [6.214, 8.115, 19.191], [4.135, 10.062, 15.385], [-0.038, 2.909, 18.568], [8.378, 6.55, 15.79], [-0.074, 10.228, 16.006], [6.373, 8.028, 17.086], [-0.16, 8.714, 17.264], [8.038, 0.616, 14.357], [2.35, 6.359, 18.846], [3.999, 6.088, 15.745], [2.055, 7.539, 16.369], [1.134, 9.559, 14.956], [-0.151, 6.281, 18.656], [2.663, 9.403, 16.553], [4.908, 1.272, 17.186], [7.992, 3.312, 16.802], [4.224, 2.451, 14.663], [8.65, 9.484, 15.598], [5.189, 6.552, 18.792], [1.181, 0.534, 17.113], [5.946, 6.218, 15.953], [2.216, 5.909, 15.531], [5.111, 1.093, 15.455]]}, "run_times": ["melt and quench of 2 cells with the learned potential PET-MAD, 64 runs (170 atoms): 4,254 to 5,451 s each on 4 vCPUs (AMD EPYC).", "r²SCAN relaxation, 128 runs (170 atoms): 150 to 1,060 s each on 16 vCPUs (AMD EPYC, Intel Xeon).", "HSE06 single point, 4 runs (170 atoms): 448 to 1,343 s each on 16 vCPUs (AMD EPYC, Intel Xeon)."]}